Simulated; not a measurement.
{"formula": "AcInIO6", "space_group": "P312", "property": "relaxed structure and formation energy", "method": {"name": "r²SCAN", "program": "our DFT code", "known_error": "On oxides and halides in our tests, it missed measured formation enthalpies by 0.07 eV per atom and volumes by 1% on average."}, "notes": ["A learned potential took the relaxation's first steps, and DFT finished it. No distortion of lower symmetry was looked for, except any that an order of spins or orbitals brings, so the crystal may be unstable against one.", "The values with spin–orbit coupling rest on a further run, with no atom moved and the spins started along c. All the others leave it out. In our tests on six compounds, our DFT code and VASP differed by 0.01 eV per atom on average in the coupling's effect on the formation energy.", "The hull is built from a list of measured and predicted phases of these elements, in the same method. Most of those were relaxed by a learned potential and then loosely by DFT, which in a few left the potential's cell as it was.", "Our list of phases has no other structure of this formula, so none was compared.", "Actinium has no stable isotope, so this crystal is radioactive.", "Without a U, r²SCAN can turn an insulating oxide or halide with moments into a metal.", "r²SCAN can give a metal moments that are too large, or that the real one lacks, and can choose the wrong order."], "caution": "Some of these results are doubtful; see the notes after them.", "structure": {"cell": {"a": 5.509, "c": 5.343}, "sites": [["In", "1a", 0, 0, 0], ["Ac", "1d", "1/3", "2/3", 0.5], ["I", "1e", "2/3", "1/3", 0], ["O", "6l", 0.3554, 0.0464, 0.787]], "relaxed_in": "r²SCAN", "before_relaxation": {"source": "a calculated one from the Alexandria database", "space_group": "P312", "cell": {"a": 5.564, "c": 5.357}, "sites": [["In", "1a", 0, 0, 0], ["Ac", "1d", "1/3", "2/3", 0.5], ["I", "1e", "2/3", "1/3", 0], ["O", "6l", 0.3564, 0.0455, 0.7852]]}}, "values": {"formation_energy_eV_per_atom": -1.669, "energy_above_hull_meV_per_atom": 93, "cohesive_energy_eV_per_atom": 4.36, "band_gap_eV": 0.0, "states_at_fermi_level_per_eV_per_atom": null, "unenhanced_sommerfeld_coefficient_mJ_per_K2_per_mol_of_atoms": null, "density_g_per_cm3": 6.68, "volume_Å3_per_atom": 15.6, "magnetic_order": "ferromagnetic", "kind_of_order_is_decided_in_this_method": false, "net_moment_μB_per_formula_unit": 0.97, "formation_energy_with_spin_orbit_eV_per_atom": -1.656, "band_gap_with_spin_orbit_eV": 0.0, "states_at_fermi_level_with_spin_orbit_per_eV_per_atom": null, "dimensions_of_bonding": 3, "is_polar": false, "nearest_neighbours_Å": {"I–O": 2.01, "In–O": 2.17, "Ac–O": 2.55}, "neighbours": {"In": "6 O at 2.17 Å [InO₆ octahedron, angles 77 to 95°]", "Ac": "6 O at 2.55 Å [AcO₆ octahedron, angles 87 to 96°]", "I": "6 O at 2.01 Å [IO₆ octahedron, angles 84 to 94°]", "O": "1 I at 2.01 Å, 1 In at 2.17 Å (I–O–In 99°) and 1 Ac at 2.55 Å"}, "lowest_mixture_of_other_formulas": [{"formula": "Ac3I2O10", "space_group": "I4/mmm", "share_of_atoms": 0.476, "formation_energy_eV_per_atom": -2.149, "structure_is_by_analogy": true}, {"formula": "In2O3", "space_group": "Ia-3", "share_of_atoms": 0.278, "formation_energy_eV_per_atom": -1.851, "structure_is_from": "the Materials Project"}, {"formula": "Ac(IO3)3", "space_group": "P2_1/c", "share_of_atoms": 0.206, "formation_energy_eV_per_atom": -1.081, "structure_is_by_analogy": true}, {"formula": "O2", "space_group": "C2/m", "share_of_atoms": 0.04, "formation_energy_eV_per_atom": -0.028, "structure_is_from": "the Materials Project"}], "energy_above_that_mixture_meV_per_atom": 93}, "notes_on_the_results": {"notes": ["Through its 6 O, In shares edges with 3 I, and corners with 6 Ac. Through its 6 O, Ac shares corners with 6 In and 6 I. Through its 6 O, I shares edges with 3 In, and corners with 6 Ac.", "The formation energy is relative to tetragonal In, fcc Ac, solid I₂ and O₂ molecules.", "The magnetic order is undecided, since a rougher run with opposed spins, which are slight within the atomic spheres, ended near or below parallel spins and wasn't followed up.", "It has no gap, as the valence and conduction bands overlap, by at least 0.19 eV.", "With spin–orbit coupling it has no gap, as the valence and conduction bands, of both spins together, overlap by at least 0.20 eV. Without it there is none, as they overlap by at least 0.19 eV. The two overlaps come from different k-points, so a change in them needn't all be the coupling's.", "No value is given for the states at the Fermi level or the Sommerfeld coefficient, since the states vary too steeply with energy there for an average to describe them."]}, "run_times": {"relaxation_and_ground_state": ["The learned potential PET-MAD, first guess at the structure, which DFT may not use (9 atoms): 16 s on 4 vCPUs (Intel Xeon).", "Our DFT code, r²SCAN single point, 9 runs: from 13 s (9 atoms, 150 k-points, light settings) to 99 s (9 atoms, 150 k-points, spin-polarised, light settings) on 4 vCPUs (Intel Xeon), summing to 7.3 min.", "Our DFT code, r²SCAN single point, 2 runs (9 atoms, spin-polarised): 27 s (9×9×9 k-mesh) and 47 s (150 k-points, light settings) on 16 vCPUs (Intel Xeon).", "Our DFT code, r²SCAN relaxation, 2 runs (9 atoms, 7×7×7 k-mesh): 22 s (4 steps) and 76 s (spin-polarised, 6 steps) on 16 vCPUs.", "Our DFT code, r²SCAN single point with band energies, 6 runs (9 atoms, 9×9×9 k-mesh, spin-polarised): from 32 s (bands at 6 k-points) to 1.8 min (bands at 688 k-points) on 16 vCPUs (Intel Xeon), summing to 5.3 min.", "Our DFT code, r²SCAN single point with density of states (9 atoms, 150 k-points, 1,200-point k-mesh for the density of states, spin-polarised): 40 s on 16 vCPUs (Intel Xeon).", "Our DFT code, r²SCAN+SOC single point with density of states (9 atoms, 150 k-points, 1,200-point k-mesh for the density of states): 1.9 min on 16 vCPUs (AMD EPYC).", "Our DFT code, r²SCAN+SOC single point with band energies (9 atoms, 150 k-points, bands at 17 k-points): 76 s on 16 vCPUs (Intel Xeon).", "Together these used 3.7 vCPU-hours."]}}